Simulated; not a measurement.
{"film": "amorphous In–Ga–Zn oxide (In:Ga:Zn = 2:1:1)", "defect": "one added O", "series": "Added O atoms in amorphous In–Ga–Zn oxide (In:Ga:Zn = 2:1:1), from site to site", "method": "Plane-wave PAW DFT in our DFT code, at the one k-point (¼, ¼, ¼) and at the film's own fixed lattice. r²SCAN found the structures, with the middle of a smooth cutoff at 330 eV in the searches and then at 540 eV. HSE06, DD-PBE0 and HISS are single points at those structures, at 510 eV. DD-PBE0 has 1/ε∞ = 0.267 of exact exchange, by the film's calculated ε∞, and HISS is a double range-separated hybrid. An even number of electrons was relaxed without spin, and then tested for a lower magnetic state in r²SCAN, but in the hybrids only at a peroxide's saddles with a narrow gap. \"HSE06, relaxed\" is no single point, but has each structure converged again in HSE06. At each charge DFT relaxed starting structures about the site. Where a first round of those gave a form of the wanted sort, with an even number of electrons, a learned potential proposed more. The lowest form of that sort was taken, which needn't be the lowest in the cell. Where hops were searched, it then settled, step by step, into any lower minimum that it reaches with its charge kept, either over less than 0.2 eV or, if that minimum is no hop away, by a way no higher than its lowest hop. The film wasn't annealed about it. At −2 the added O is an oxide ion like the rest, and is taken to be the one that is left over when all O are matched to the perfect film's sites by the least movement. At 0 two O are bonded, as a peroxide. The first starts lay within about 3.5 Å of the chosen O, and were followed wherever they relaxed to. The charge −1, which has one hole within 4.2 Å of the added O, was searched from their forms. A single hole counts as trapped if two atoms have at least 0.45 of its spin in r²SCAN, by Hirshfeld's moments. r²SCAN tends to spread a hole, and to distort the film too little about it. It may find none where a hybrid would, and the hybrids' single points may bind one too weakly. That, or a missed form, would make the correlation energy U too low. So a hole was also relaxed in HSE06 directly, with the metals pushed back from one O near the defect, and the spin set there. It began from r²SCAN's lowest minimum, or from the form with no hole, and r²SCAN's starts may include its result. In \"HSE06, relaxed\", levels and comparisons between sites take the lower of the two forms, unless that hole went over 4.2 Å away. Where it's over 0.1 eV the lower, those comparisons leave out the other methods' values that involve this charge, as a film's means always do. They leave out those values in every method where HSE06's hole didn't stay at the defect, and r²SCAN's lies over 0.2 eV above one that spread or went elsewhere. A formation energy has the Fermi level at the same method's conduction edge, counts O from ½O₂ at rest, and has Kumagai and Oba's correction for a charge's images. A level (q/q′) is the Fermi level at which those charges' lowest forms tie. Unless they say otherwise, levels are counted from the same method's conduction edge in the perfect cell, with its atoms at rest, so a positive one is in the band. The valence edge is that cell's highest filled level, and a level under it means that the holes would rather be in the band. Two charges' forms may lie at different places, and what is calculated from both then includes the energy of that move. The edges are from a 2×2×2 mesh through Γ. Electrons that spread over more than a quarter of the atoms are the band's, and give no value. Atoms' charges and spins, lengths and harmonic wavenumbers are r²SCAN's, the last with all but the defect's own atoms held. A free energy adds the ideal gases, those atoms' modes and an O₂'s spin states, less the chosen O's three modes for each O of the film that those atoms include or replace, and no other change in the film's vibrations or edges. To see whether the glass itself had relaxed, each of r²SCAN's forms was undone and relaxed, which can miss a gain. A form one hop away wasn't, and may include one. It's the end of a hop that was recorded, and others may end lower. In, Ga and Zn count as bonded to O, F or N within 2.65, 2.35 and 2.5 Å, and to Cl within 0.35 more. Two anions are bonded within 2.1 Å, or 2.3 with Cl. A metal's count of O leaves out an added O₂. Its bond to O is broken or made if it passes that length by 0.15 Å on both sides. Coordinates are in Å from the middle of the defect's anions, or from the O that has most of a lone hole, as are a form's distances to the chosen site and to other forms. The film's change leaves out any atom that is added or taken out, with its bonds.", "film's_making": "The film is modelled by 8 cubic, periodic and stoichiometric cells of 171 atoms, with no surface and no hydrogen of their own. A learned potential cooled each from a melt, at 10 K/ps from 1,900 to 700 K, at no pressure. r²SCAN relaxed the cells to zero pressure, though a cube keeps a shear stress of about 1 GPa, and aged them: it put a vacancy (neutral, and +2) or a proton at each O, or a hydride beside each metal atom, relaxed, undid that and relaxed again, and kept any form that was over 0.04 eV lower with no O–O or metal–metal bond. A wider search can still find lower ones. A sputtered or ALD film isn't made so, and its structure may differ.", "known_errors": "At 30 sites of ten such defects in three compositions, r²SCAN's search was repeated with up to twice the starts and other random shakes. Of their 55 forms, 51 kept their energy within 0.05 eV. The other four differed by 0.3 to 0.5 eV (20 to 35% of r²SCAN's mean gap), two each way, so a search can miss a lower form. In cells four times as large, relaxed again in r²SCAN at the lower cutoff and with no new search, 55 formation energies moved by 0.13 eV, and 39 levels by 0.12 (root mean squares; both about 9% of that gap). Those of charged added O, of two holes and of two trapped electrons moved by up to 0.5. At the same structures, 16 r²SCAN levels differed in VASP by 0.04 eV, and 47 formation energies by 0.08 (root mean squares; 3 and 6% of that gap). From each method's conduction edge, 27 two-electron levels of added O, and of N, F or Cl in an O's place, lay on average 0.60 eV higher in r²SCAN than in the RPA with G₀W₀'s edge, and 0.42 higher in HSE06 (20 and 14% of G₀W₀'s gap). DD-PBE0's and HISS's differed from the RPA's by 2 and 4% of it (root mean squares).", "lab_check": "No energy or level of this defect in an amorphous film was compared with a measurement, so those and their trends with composition are unchecked. We found no sound measured energy of a peroxide of In, Ga or Zn. In crystals, the enthalpies of making Li₂O₂, SrO₂ and BaO₂ from their metals' oxides and O₂ were compared with measured ones, at 298 K and with r²SCAN's harmonic modes. HSE06's were too high by 0.29 eV for each added O (a root mean square; 49% of their size), which misses our bar of 0.2 eV, DD-PBE0's by 49%, HISS's by 41% and r²SCAN's by 27%. HSE06's changes between metals were off by 17% of the measured changes, within our bar of 50%. HSE06's gap of amorphous InGaZnO₄ is 21% under measured ones, and DD-PBE0's and HISS's are 8 to 9% over.", "cell": {"atoms": "In36 Ga18 Zn18 O99", "side_Å": 13.0, "film's_density_g/cm³": 6.1}, "site": "cell 4, site 79, an O that was chosen at random, apart from its cell's others", "cell's_gap_eV": {"r²SCAN": 1.24, "HSE06": 2.34, "DD-PBE0": 3.2, "HISS": 3.27, "HSE06, relaxed": 2.38}, "calculated_static_permittivity_in_the_correction": 13.8, "charges": [{"charge": "0", "starting_structures": "42", "it_is": "a peroxide ion", "bonds": ["O–O at 1.478 Å"], "its_anions": [{"atom": "O", "its_metals_(and_how_many_O_each_has)": "In at 2.19 Å (6 O), In at 2.19 Å (5 O)", "Bader_charge_e": -0.7}, {"atom": "O", "its_metals_(and_how_many_O_each_has)": "Zn at 1.94 Å (4 O), Zn at 2.04 Å (5 O)", "Bader_charge_e": -0.72}], "from_the_chosen_site_Å": 2.82, "film's_change": {"furthest_move": "O by 0.69 Å", "move_over_0.5_Å": "2 O", "bonds_broken": "1 In–O"}, "atoms_within_3.5_Å_xyz": "O -0.27 -0.58 -0.36; O 0.27 0.58 0.36; Zn 0.42 0.29 2.28; In -2.36 0.05 -0.22; Zn 0.75 2.12 -0.88; In 1.19 -2.22 -0.36; O -1.90 1.48 -1.69; O 0.82 1.27 -2.73; O 2.93 -1.05 0.32; O -2.31 1.68 1.27; O -2.66 -1.55 1.10; O 2.65 2.00 -0.13; O 0.69 2.25 2.40; O -0.61 -3.12 -1.14; Ga -0.93 2.90 1.64", "its_own_atoms'_wavenumbers_cm⁻¹": [892, 501, 463, 271, 235, 201], "formation_energy_eV": {"r²SCAN": 0.73, "HSE06": 0.84, "DD-PBE0": 0.82, "HISS": 0.67, "HSE06, relaxed": 0.84}, "to_add_for_a_free_energy_eV": {"against": "0.2 bar of O₂"}}, {"charge": "−1", "starting_structures": "8, of which 6 spread the hole over many atoms", "its_anions": [{"atom": "O", "its_metals_(and_how_many_O_each_has)": "Zn at 2.05 Å (5 O), In at 2.18 Å (6 O), In at 2.20 Å (6 O), In at 2.25 Å (6 O)", "Bader_charge_e": -1.14, "spin": 0.29}], "atoms_with_at_least_0.1_of_the_hole's_spin": [{"atom": "O", "its_metals_(and_how_many_O_each_has)": "Zn at 2.05 Å (5 O), In at 2.18 Å (6 O), In at 2.20 Å (6 O), In at 2.25 Å (6 O)", "Bader_charge_e": -1.14, "spin": 0.29, "is_the_defect's_own_atom": true}, {"atom": "O", "its_metals_(and_how_many_O_each_has)": "In at 2.13 Å (6 O), In at 2.16 Å (6 O), In at 2.17 Å (6 O)", "Bader_charge_e": -1.16, "spin": 0.21, "from_the_first_Å": 2.5, "is_the_defect's_own_atom": false}, {"atom": "O", "its_metals_(and_how_many_O_each_has)": "Zn at 1.94 Å (5 O), In at 2.14 Å (5 O), Zn at 2.22 Å (5 O), In at 2.25 Å (6 O)", "Bader_charge_e": -1.2, "spin": 0.18, "from_the_first_Å": 2.62, "is_the_defect's_own_atom": false}, {"atom": "O", "its_metals_(and_how_many_O_each_has)": "Zn at 1.96 Å (5 O), Zn at 1.96 Å (4 O), In at 2.06 Å (5 O), In at 2.18 Å (6 O)", "Bader_charge_e": -1.23, "spin": 0.1, "from_the_first_Å": 2.6, "is_the_defect's_own_atom": false}], "from_the_chosen_site_Å": 3.4, "film's_change": {"furthest_move": "O by 1.02 Å", "move_over_0.5_Å": "1 O and 1 Zn", "bonds_broken": "1 In–O", "bonds_made": "1 Ga–O and 1 Zn–O"}, "atoms_within_3.5_Å_xyz": "O 0.00 0.00 0.00; Zn -1.52 0.56 -1.25; In -0.02 -1.50 1.59; In 0.07 1.80 1.27; In 1.35 -1.08 -1.45; O 1.92 -1.49 0.59; O -0.49 -0.54 -2.49; O -1.93 1.75 0.23; O -0.54 0.59 2.87; O -2.21 -1.56 1.75; O 1.43 1.39 -2.57; O 2.20 1.67 1.81; O 0.52 3.39 -0.04", "formation_energy_eV": {"r²SCAN": -0.05, "HSE06": 0.46, "DD-PBE0": 0.12, "HISS": 0.17, "HSE06, relaxed": 0.22}, "of_which_the_images'_correction_in_r²SCAN_eV": 0.09, "the_hole_as_it_relaxed_in_HSE06_directly,_with_that_method's_lengths_and_spins": {"its_anions": [{"atom": "O", "its_metals_(and_how_many_O_each_has)": "In at 2.12 Å (6 O), In at 2.18 Å (6 O), In at 2.20 Å (5 O)", "spin": 0.42}], "atoms_with_at_least_0.1_of_the_hole's_spin": [{"atom": "O", "its_metals_(and_how_many_O_each_has)": "In at 2.16 Å (6 O), In at 2.19 Å (5 O), In at 2.23 Å (6 O)", "spin": 0.53, "is_the_defect's_own_atom": false}, {"atom": "O", "its_metals_(and_how_many_O_each_has)": "In at 2.12 Å (6 O), In at 2.18 Å (6 O), In at 2.20 Å (5 O)", "spin": 0.42, "from_the_first_Å": 2.23, "is_the_defect's_own_atom": true}], "from_the_chosen_site_Å": 3.48, "from_the_other_charges'_forms_Å": {"0": 3.2, "−2": 0.2}, "film's_change": {"furthest_move": "O by 1.02 Å", "move_over_0.5_Å": "1 O and 1 Zn", "bonds_broken": "1 In–O", "bonds_made": "1 Ga–O and 1 Zn–O"}, "formation_energy_eV": {"HSE06, relaxed": 0.22}}}, {"charge": "−2", "starting_structures": "39", "it_is": "an oxide ion", "its_anions": [{"atom": "O", "its_metals_(and_how_many_O_each_has)": "In at 2.10 Å (5 O), In at 2.16 Å (6 O), In at 2.18 Å (6 O), Zn at 2.19 Å (5 O)", "Bader_charge_e": -1.28}], "from_the_chosen_site_Å": 3.45, "film's_change": {"furthest_move": "O by 1.31 Å", "move_over_0.5_Å": "1 O and 2 Zn", "bonds_broken": "1 In–O and 2 Zn–O", "bonds_made": "1 Ga–O and 2 Zn–O"}, "atoms_within_3.5_Å_xyz": "O 0.00 0.00 0.00; In -0.06 -1.50 1.48; In -0.07 1.81 1.17; In 1.25 -1.03 -1.46; Zn -1.67 0.60 -1.29; O -0.57 -0.51 -2.53; O 2.01 -1.63 0.59; O -2.05 1.82 0.20; O -0.67 0.69 2.86; O -2.29 -1.53 1.70; O 2.09 1.77 1.75; O 1.32 1.48 -2.66; O 0.41 3.43 -0.10; In 3.24 -0.02 1.32", "its_own_atoms'_wavenumbers_cm⁻¹": [518, 474, 305], "highest_filled_Kohn–Sham_level,_where_it's_over_the_valence_edge_and_lies_at_the_defect,_from_the_conduction_edge_eV": {"r²SCAN": -0.67, "HSE06": -1.76, "DD-PBE0": -2.62, "HISS": -2.66, "HSE06, relaxed": -1.85}, "formation_energy_eV": {"r²SCAN": -0.85, "HSE06": -0.99, "DD-PBE0": -1.74, "HISS": -1.95, "HSE06, relaxed": -1.08}, "of_which_the_images'_correction_in_r²SCAN_eV": 0.35, "to_add_for_a_free_energy_eV": {"against": "0.2 bar of O₂", "100 °C": 0.39}}], "between_the_charges'_forms_in_r²SCAN_Å": {"0 and −1": 3.4, "0 and −2": 3.3, "−1 and −2": 0.1}, "levels_from_the_conduction_edge_eV": {"(0/−2)": {"r²SCAN": -0.79, "HSE06": -0.91, "DD-PBE0": -1.28, "HISS": -1.31, "HSE06, relaxed": -0.96}, "(0/−1)": {"r²SCAN": -0.78, "HSE06": -0.38, "DD-PBE0": -0.69, "HISS": -0.49, "HSE06, relaxed": -0.62}, "(−1/−2)": {"r²SCAN": -0.81, "HSE06": -1.45, "DD-PBE0": -1.87, "HISS": -2.12, "HSE06, relaxed": -1.3}}, "those_levels_over_the_valence_edge_eV": {"(0/−2)": {"r²SCAN": 0.45, "HSE06": 1.43, "DD-PBE0": 1.92, "HISS": 1.96, "HSE06, relaxed": 1.42}, "(0/−1)": {"r²SCAN": 0.46, "HSE06": 1.96, "DD-PBE0": 2.51, "HISS": 2.77, "HSE06, relaxed": 1.76}, "(−1/−2)": {"r²SCAN": 0.43, "HSE06": 0.9, "DD-PBE0": 1.33, "HISS": 1.15, "HSE06, relaxed": 1.08}}, "correlation_energy_U,_the_second_electron's_level_less_the_first's_eV": {"r²SCAN": -0.03, "HSE06": -1.07, "DD-PBE0": -1.17, "HISS": -1.63, "HSE06, relaxed": -0.68}, "stablest_of_these_charges_at_the_conduction_edge,_before_any_hop": {"r²SCAN": "−2", "HSE06": "−2", "DD-PBE0": "−2", "HISS": "−2", "HSE06, relaxed": "−2"}, "those_methods_agree_on_it": true, "note_on_the_runs": "A run of rough relaxations has up to four, with the time of all and the steps of the longest.", "run_times": ["rough r²SCAN relaxations of a search, in our DFT code, 34 runs (171 to 172 atoms): 175 to 3,196 s each on 4 vCPUs (AMD EPYC, Intel Xeon).", "relaxations with a learned potential, and not DFT, 2 runs (172 atoms): 7 to 8 s each on one shared H100.", "r²SCAN relaxation and single point, in our DFT code, 4 runs (172 atoms): 409 to 904 s each on 8 vCPUs (AMD EPYC, AMD EPYC 9755, Intel Xeon).", "single points in HSE06, DD-PBE0, HISS, with the search for lower states, in our DFT code, 4 runs (172 atoms): 40 to 186 s each on one H100.", "HSE06 relaxation and single point, in our DFT code, 5 runs (172 atoms): 26 to 82 s each on one H100.", "r²SCAN force constants by finite differences, in our DFT code, 3 runs (171 to 172 atoms): 219 to 481 s each on 8 vCPUs (AMD EPYC).", "the molecule O₂ in each method, in our DFT code (2 atoms): 291 s on 8 vCPUs (AMD EPYC).", "rough r²SCAN relaxations of a search, in our DFT code (171 atoms): 51 s on 8 vCPUs (AMD EPYC).", "r²SCAN relaxation and single point, in our DFT code (171 atoms): 14 s on one H200.", "single points in HSE06, DD-PBE0, HISS, with the search for lower states, in our DFT code (171 atoms): 39 s on one H200.", "HSE06 relaxation and single point, in our DFT code (171 atoms): 27 s on one H200.", "single points in r²SCAN, HSE06, DD-PBE0, HISS, with the search for lower states, in our DFT code (171 atoms): 123 s on one H200.", "single points in HSE06, with the search for lower states, in our DFT code (171 atoms): 37 s on one H200."]}